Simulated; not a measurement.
{"formula": "C16H6CoN10", "space_group": "P2_1/c", "property": "band gap", "method": {"name": "HSE06, without phonons or spin–orbit coupling", "program": "dft", "known_error": "In our tests on 44 magnetic insulators of 3d metals, HSE06 missed the measured gap, mostly an edge of absorption, by 0.7 eV on average, and was usually too wide."}, "notes": ["HSE06 can open a false gap in a magnetic chalcogenide, pnictide or intermetallic compound of V, Cr, Fe, Co or Ni that is really a metal, or make a real gap far too wide: in one of our tests three times the measured one.", "Excitations within a partly filled d shell can absorb light far below this gap.", "Coordinates of k are in the reciprocal axes of the conventional cell.", "The remaining notes are on the crystal's structure and ground state.", "r²SCAN+rVV10 can choose the wrong magnetic order, or give one to a crystal that really has none."], "values": {"band_gap_eV": 3.44, "gap_type": "indirect", "valence_top_at": "Γ", "conduction_bottom_at": "zone-boundary point k = (0, 0, 0.5)", "least_direct_gap_eV": 3.5, "least_direct_gap_at": "Γ"}, "structure": {"cell": {"a": 7.39, "b": 11.33, "c": 10.795, "beta": 115.68}, "sites": [["Co", "2a", 0, 0, 0], ["C", "4e", 0.0431, 0.2356, 0.4142], ["C", "4e", 0.0889, 0.1191, 0.4008], ["C", "4e", 0.1071, 0.0311, 0.512], ["C", "4e", 0.1324, 0.0852, 0.2939], ["C", "4e", 0.1888, 0.0899, 0.6464], ["C", "4e", 0.2454, 0.5637, 1.0186], ["C", "4e", 0.347, 0.6065, 0.4289], ["C", "4e", 0.4673, 0.6656, 0.3731], ["N", "4e", 0.0077, 0.1673, 0.9307], ["N", "4e", 0.1658, 0.0552, 0.2025], ["N", "4e", 0.2553, 0.1409, 0.749], ["N", "4e", 0.2505, 0.5582, 0.4727], ["N", "4e", 0.3552, 0.637, 1.0217], ["H", "4e", 0.3772, 0.7312, 0.2973], ["H", "4e", 0.4096, 0.2102, 0.0433], ["H", "4e", 0.4711, 0.1021, 0.1744]], "relaxed_in": "r²SCAN+rVV10", "starting_structure": "a measured one from the Crystallography Open Database"}, "ground_state": {"method": "r²SCAN+rVV10", "program": "dft", "energy_above_hull_meV_per_atom": 440, "band_gap_eV": 1.33, "magnetic_order": "antiferromagnetic"}, "notes_on_the_results": {"notes": ["The remaining notes are on the crystal's structure and ground state.", "Its volume ends 12% smaller than in the measured structure from which it began. The calculation leaves out thermal and zero-point expansion."]}, "run_times": {"this_property": ["HSE06 single point with band energies (66 atoms, 12 k-points, bands at 8 k-points, spin-polarised): 2.6 min on 32 vCPUs (AMD EPYC)."]}}